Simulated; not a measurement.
{"formula": "Mg6RhIn", "space_group": "R-3m", "property": "electric field gradients and quadrupole couplings", "method": {"name": "r²SCAN", "program": "dft", "known_error": "In our tests on 74 crystals, 83 quadrupole couplings of various elements lay typically 10% from the measured ones, and within 25% four times in five, though small ones can be far off."}, "notes": ["Spin–orbit coupling is left out, which can move the gradients at and beside In. In our tests it moved some heavy elements' by next to nothing, and Bi's in Bi₂Se₃ by over half."], "caution": "Some of these results are doubtful; see the notes after them.", "structure": {"cell": {"a": 4.76, "c": 23.669}, "sites": [["Mg", "6c", 0, 0, 0.1161], ["Mg", "6c", 0, 0, 0.2529], ["Mg", "6c", 0, 0, 0.3696], ["Rh", "3a", 0, 0, 0], ["In", "3b", 0, 0, 0.5]], "relaxed_in": "r²SCAN", "starting_structure": "a calculated one from the Alexandria database"}, "values": {"sites": null}, "ground_state": {"method": "r²SCAN", "program": "dft", "energy_above_hull_meV_per_atom": 64, "magnetic_order": "none"}, "notes_on_the_results": {"notes": ["The gradients are for atoms at rest. Vzz is the tensor's principal value of largest size, in 10²¹ V/m², and η its asymmetry. C_Q is the size of eQVzz/h, for ¹¹⁵In, which has spin 9/2 and Q = +772 mb (Stone, IAEA, INDC(NDS)-0833, 2021). A site's number counts its element's sites in the structure's order. None is given as a value, since a gradient at In didn't settle.", "The gradient at In didn't settle, since its Vzz of about −0.51 changes by 0.22 on a coarser mesh of k-points.", "Vzz at other sites: Mg1 −0.89, Mg2 +0.22, Mg3 +1.07, Rh +0.47.", "At another element's site that isn't called unsure, a coarser mesh of k-points may change the gradient by up to a quarter, or by 0.04 × 10²¹ V/m² where it is small."]}, "run_times": {"this_property": ["r²SCAN single point with electric field gradients, 2 runs (8 atoms): 6 s (1,323 k-points) and 11 s (2,916 k-points) on 16 vCPUs (AMD EPYC)."]}}